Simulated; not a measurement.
{"formula": "LaAgZn11", "space_group": "C2/m", "property": "plasma frequency and Fermi velocity", "method": {"name": "r²SCAN", "program": "The DFT code and BoltzTraP2 26.3.1", "known_error": "In our tests on 28 metals, its plasma frequencies missed the measured ones by 13% in the median and were mostly too high, most of all in the magnets Fe and FeSn, at 1.7 and 2.6 times the measured."}, "notes": ["BoltzTraP2 interpolated the bands from 6129 irreducible k-points. The sums over the Fermi surface are at 300 K, without spin–orbit coupling. The plasma frequency is Drude's, unscreened. All electrons are taken to have one mean free path λ, which isn't calculated. Correlations that make electrons heavier are left out."], "values": {"plasma_frequency_eV": 5.24, "rms_fermi_velocity_1e5_m_per_s": 8.51, "resistivity_times_mean_free_path_1e-16_ohm_m2": 16.1, "lowest_plasma_frequency_eV": 4.41, "highest_plasma_frequency_eV": 6.36, "resistivity_times_mean_free_path_along_best_axis_1e-16_ohm_m2": 11.9, "resistivity_times_mean_free_path_along_worst_axis_1e-16_ohm_m2": 21.1}, "structure": {"cell": {"a": 5.156, "b": 12.76, "c": 6.849, "beta": 111.76}, "sites": [["La", "2a", 0, 0, 0], ["Ag", "2c", 0, 0, 0.5], ["Zn", "2d", 0, 0.5, 0.5], ["Zn", "4e", 0.25, 0.25, 0], ["Zn", "8j", 0.1063, 0.3854, 0.2242], ["Zn", "8j", 0.1808, 0.1799, 0.3557]], "relaxed_in": "r²SCAN", "starting_structure": "a calculated one from the Alexandria database"}, "ground_state": {"method": "r²SCAN", "program": "dft", "energy_above_hull_meV_per_atom": 49, "magnetic_order": "none"}, "notes_on_the_results": {"notes": ["The plasma frequency is 6.36 eV at 3° from a, 4.75 at 3° from the normal to the ab plane and 4.41 along b, with a root mean square of 5.24. On their own k-mesh, these sums have 0.23 states per eV and atom at the Fermi level.", "The resistivity times λ is 11.9 × 10⁻¹⁶ Ω m² at 2° from a, 18.4 at 2° from the normal to the ab plane and 21.1 along b, with a harmonic mean of 16.1."]}, "run_times": {"this_property": ["r²SCAN single point with band energies, 12 runs (13 atoms, 240 k-points): from 14 s (bands at 114 k-points) to 98 s (bands at 2,043 k-points) on 16 vCPUs (AMD EPYC), summing to 7.8 min.", "BoltzTraP2, band interpolation and Boltzmann transport, 4 runs (13 atoms, 6 bands): from 8 s (114 irreducible k-points) to 27 s (2,191 irreducible k-points) on 4 vCPUs (AMD EPYC), summing to 55 s.", "BoltzTraP2, band interpolation and Boltzmann transport (13 atoms, 6 bands, 6,129 irreducible k-points): 97 s on 32 vCPUs (Intel Xeon).", "Together these used 3.0 vCPU-hours."]}}